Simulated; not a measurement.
{"series": "On fluorinated monoclinic ZrO₂(-111), with 18.0 F per nm², BL₃ hands one L to one Zr atom, and leaves with one of the surface's halogen atoms", "what_changes": "the ligand L", "about": "These values are gathered from the members' own records, and the series may have further members that aren't given here. A pair of members is compared in the methods that have both. The methods disagree on it if two put it in opposite orders, each by more than any stated margin, and it's otherwise too close to tell if one is within that margin. Signs are counted likewise. A percentage is null where the mean size is within the margin. Agreement between methods doesn't show that they're right.", "quantities": [{"quantity": "the barrier from the lowest earlier minimum on the surface to the saddle, in eV", "methods_and_checks": ["A model of a step in thermal atomic layer etching. Materials and reagents are varied systematically, so this pair needn't be a known or workable etch. A star marks what is bound to the surface. Each gas is the one written molecule, though some would condense or form dimers, as those of Al and Ga do strongly. Plane-wave PAW DFT on slabs in the DFT code, with no zero-point terms. A learned potential proposed the structures, r²SCAN+rVV10 converged them, and any other method is a single point on those. This sort missed our check against the temperatures at which chlorosilanes begin to exchange Cl for F on fluoride powders, which tests only an order. Over 14 cases, the path's highest point over the free reagent in r²SCAN+rVV10 put 16 of 22 like pairs (73%) in the measured order, where the mark was 75% and chance gives 50%. No other reagent or sort of surface was tested. Si(CH₃)₄, which doesn't react, lay above SiCl₄ on 5 of the 5 fluorides that have both values, where the mark was 5 of 6. No single step's measured barrier was found. RPBE has no dispersion term, so can put a state that dispersion binds, as it does a large adsorbed molecule, far too high. The methods' agreement is therefore also counted without it. A search with twice the effort and another seed led DFT to a highest saddle or a product over 0.1 eV lower in 8 of 28 repeated cases (by up to 1.19 eV), and to another sort of outcome in 3. On bare oxides alone, it found a lower one in 4 of 7. "], "members": [{"member": "Br", "note": "F* + BBr₃ → Br* + BFBr₂. B goes to a terminal F that isn't bonded to that Zr atom. The path starts after a move of one of the surface's F, whose barrier is unknown. It's on the prepared surface, which can rebuild to a lower form. Its own record lists a doubt.", "r²SCAN+rVV10": 0.42, "HSE06-D3(BJ)": 0.48, "rev-vdW-DF2": 0.51, "RPBE": 1.19, "ωB97M-V": 0.37}, {"member": "CH₃", "note": "F* + B(CH₃)₃ → CH₃* + BF(CH₃)₂. B goes to a terminal F of the same Zr atom. It's on the prepared surface, which can rebuild to a lower form. Its own record lists a doubt.", "r²SCAN+rVV10": 1.25, "HSE06-D3(BJ)": 1.29, "rev-vdW-DF2": 1.28, "RPBE": 1.7, "ωB97M-V": 1.28}, {"member": "Cl", "note": "F* + BCl₃ → Cl* + BFCl₂. B goes to a terminal F that isn't bonded to that Zr atom. The path starts after a move of one of the surface's F, whose barrier is unknown. It's on the prepared surface, which can rebuild to a lower form. Its own record lists a doubt.", "r²SCAN+rVV10": 0.45, "HSE06-D3(BJ)": 0.52, "rev-vdW-DF2": 0.54, "RPBE": 1.17, "ωB97M-V": 0.4}], "agreement": {"margin": 0.03, "all methods but RPBE": {"on_each_member's_sign": {"agree": 3, "disagree": 0}, "on_each_pair's_order": {"agree": 2, "disagree": 0, "too_close_to_tell": 1}}, "all methods": {"on_each_member's_sign": {"agree": 3, "disagree": 0}, "on_each_pair's_order": {"agree": 2, "disagree": 0, "too_close_to_tell": 1}}, "HSE06-D3(BJ) against r²SCAN+rVV10": {"on_each_member's_sign": {"agree": 3, "disagree": 0}, "on_each_pair's_order": {"agree": 2, "disagree": 0, "too_close_to_tell": 1}, "mean_difference": 0.0567, "mean_absolute_difference_as_percent_of_the_mean_size": 8.0, "mean_absolute_difference_in_changes_between_members_as_percent_of_their_mean_size": 3.6}, "rev-vdW-DF2 against r²SCAN+rVV10": {"on_each_member's_sign": {"agree": 3, "disagree": 0}, "on_each_pair's_order": {"agree": 2, "disagree": 0, "too_close_to_tell": 1}, "mean_difference": 0.07, "mean_absolute_difference_as_percent_of_the_mean_size": 9.9, "mean_absolute_difference_in_changes_between_members_as_percent_of_their_mean_size": 7.2}, "ωB97M-V against r²SCAN+rVV10": {"on_each_member's_sign": {"agree": 3, "disagree": 0}, "on_each_pair's_order": {"agree": 2, "disagree": 0, "too_close_to_tell": 1}, "mean_difference": -0.0233, "mean_absolute_difference_as_percent_of_the_mean_size": 6.1, "mean_absolute_difference_in_changes_between_members_as_percent_of_their_mean_size": 9.6}, "RPBE against r²SCAN+rVV10": {"on_each_member's_sign": {"agree": 3, "disagree": 0}, "on_each_pair's_order": {"agree": 2, "disagree": 0, "too_close_to_tell": 1}, "mean_difference": 0.647, "mean_absolute_difference_as_percent_of_the_mean_size": 91.5, "mean_absolute_difference_in_changes_between_members_as_percent_of_their_mean_size": 38.6}}}, {"quantity": "the largest rise on the whole way from the reactants to the products, any desorption included, in eV", "methods_and_checks": ["A model of a step in thermal atomic layer etching. Materials and reagents are varied systematically, so this pair needn't be a known or workable etch. A star marks what is bound to the surface. Each gas is the one written molecule, though some would condense or form dimers, as those of Al and Ga do strongly. Plane-wave PAW DFT on slabs in the DFT code, with no zero-point terms. A learned potential proposed the structures, r²SCAN+rVV10 converged them, and any other method is a single point on those. This sort missed our check against the temperatures at which chlorosilanes begin to exchange Cl for F on fluoride powders, which tests only an order. Over 14 cases, the path's highest point over the free reagent in r²SCAN+rVV10 put 16 of 22 like pairs (73%) in the measured order, where the mark was 75% and chance gives 50%. No other reagent or sort of surface was tested. Si(CH₃)₄, which doesn't react, lay above SiCl₄ on 5 of the 5 fluorides that have both values, where the mark was 5 of 6. No single step's measured barrier was found. RPBE has no dispersion term, so can put a state that dispersion binds, as it does a large adsorbed molecule, far too high. The methods' agreement is therefore also counted without it. A search with twice the effort and another seed led DFT to a highest saddle or a product over 0.1 eV lower in 8 of 28 repeated cases (by up to 1.19 eV), and to another sort of outcome in 3. On bare oxides alone, it found a lower one in 4 of 7. "], "members": [{"member": "Br", "note": "F* + BBr₃ → Br* + BFBr₂. B goes to a terminal F that isn't bonded to that Zr atom. The path starts after a move of one of the surface's F, whose barrier is unknown. A rearrangement probably hides the desorption's cost, so it may be far too low. It's on the prepared surface, which can rebuild to a lower form. Its own record lists a doubt.", "r²SCAN+rVV10": 0.42, "HSE06-D3(BJ)": 0.48, "rev-vdW-DF2": 0.51, "RPBE": 1.6, "ωB97M-V": 0.37}, {"member": "CH₃", "note": "F* + B(CH₃)₃ → CH₃* + BF(CH₃)₂. B goes to a terminal F of the same Zr atom. It's on the prepared surface, which can rebuild to a lower form. Its own record lists a doubt.", "r²SCAN+rVV10": 1.25, "HSE06-D3(BJ)": 1.29, "rev-vdW-DF2": 1.28, "RPBE": 1.98, "ωB97M-V": 1.28}, {"member": "Cl", "note": "F* + BCl₃ → Cl* + BFCl₂. B goes to a terminal F that isn't bonded to that Zr atom. The path starts after a move of one of the surface's F, whose barrier is unknown. A rearrangement probably hides the desorption's cost, so it may be far too low. It's on the prepared surface, which can rebuild to a lower form. Its own record lists a doubt.", "r²SCAN+rVV10": 0.45, "HSE06-D3(BJ)": 0.52, "rev-vdW-DF2": 0.54, "RPBE": 1.51, "ωB97M-V": 0.4}], "agreement": {"margin": 0.03, "all methods but RPBE": {"on_each_member's_sign": {"agree": 3, "disagree": 0}, "on_each_pair's_order": {"agree": 2, "disagree": 0, "too_close_to_tell": 1}}, "all methods": {"on_each_member's_sign": {"agree": 3, "disagree": 0}, "on_each_pair's_order": {"agree": 2, "disagree": 1}}, "HSE06-D3(BJ) against r²SCAN+rVV10": {"on_each_member's_sign": {"agree": 3, "disagree": 0}, "on_each_pair's_order": {"agree": 2, "disagree": 0, "too_close_to_tell": 1}, "mean_difference": 0.0567, "mean_absolute_difference_as_percent_of_the_mean_size": 8.0, "mean_absolute_difference_in_changes_between_members_as_percent_of_their_mean_size": 3.6}, "rev-vdW-DF2 against r²SCAN+rVV10": {"on_each_member's_sign": {"agree": 3, "disagree": 0}, "on_each_pair's_order": {"agree": 2, "disagree": 0, "too_close_to_tell": 1}, "mean_difference": 0.07, "mean_absolute_difference_as_percent_of_the_mean_size": 9.9, "mean_absolute_difference_in_changes_between_members_as_percent_of_their_mean_size": 7.2}, "ωB97M-V against r²SCAN+rVV10": {"on_each_member's_sign": {"agree": 3, "disagree": 0}, "on_each_pair's_order": {"agree": 2, "disagree": 0, "too_close_to_tell": 1}, "mean_difference": -0.0233, "mean_absolute_difference_as_percent_of_the_mean_size": 6.1, "mean_absolute_difference_in_changes_between_members_as_percent_of_their_mean_size": 9.6}, "RPBE against r²SCAN+rVV10": {"on_each_member's_sign": {"agree": 3, "disagree": 0}, "on_each_pair's_order": {"agree": 2, "disagree": 0, "too_close_to_tell": 1}, "mean_difference": 0.99, "mean_absolute_difference_as_percent_of_the_mean_size": 140.1, "mean_absolute_difference_in_changes_between_members_as_percent_of_their_mean_size": 54.2}}}, {"quantity": "the saddle's energy from the gas, in eV", "methods_and_checks": ["A model of a step in thermal atomic layer etching. Materials and reagents are varied systematically, so this pair needn't be a known or workable etch. A star marks what is bound to the surface. Each gas is the one written molecule, though some would condense or form dimers, as those of Al and Ga do strongly. Plane-wave PAW DFT on slabs in the DFT code, with no zero-point terms. A learned potential proposed the structures, r²SCAN+rVV10 converged them, and any other method is a single point on those. This sort missed our check against the temperatures at which chlorosilanes begin to exchange Cl for F on fluoride powders, which tests only an order. Over 14 cases, the path's highest point over the free reagent in r²SCAN+rVV10 put 16 of 22 like pairs (73%) in the measured order, where the mark was 75% and chance gives 50%. No other reagent or sort of surface was tested. Si(CH₃)₄, which doesn't react, lay above SiCl₄ on 5 of the 5 fluorides that have both values, where the mark was 5 of 6. No single step's measured barrier was found. RPBE has no dispersion term, so can put a state that dispersion binds, as it does a large adsorbed molecule, far too high. The methods' agreement is therefore also counted without it. A search with twice the effort and another seed led DFT to a highest saddle or a product over 0.1 eV lower in 8 of 28 repeated cases (by up to 1.19 eV), and to another sort of outcome in 3. On bare oxides alone, it found a lower one in 4 of 7. "], "members": [{"member": "Br", "note": "F* + BBr₃ → Br* + BFBr₂. B goes to a terminal F that isn't bonded to that Zr atom. The path starts after a move of one of the surface's F, whose barrier is unknown. It's on the prepared surface, which can rebuild to a lower form. Its own record lists a doubt.", "r²SCAN+rVV10": -0.06, "HSE06-D3(BJ)": -0.15, "rev-vdW-DF2": 0.15, "RPBE": 1.56, "ωB97M-V": -0.17}, {"member": "CH₃", "note": "F* + B(CH₃)₃ → CH₃* + BF(CH₃)₂. B goes to a terminal F of the same Zr atom. It's on the prepared surface, which can rebuild to a lower form. Its own record lists a doubt.", "r²SCAN+rVV10": 0.85, "HSE06-D3(BJ)": 0.83, "rev-vdW-DF2": 0.97, "RPBE": 1.98, "ωB97M-V": 0.85}, {"member": "Cl", "note": "F* + BCl₃ → Cl* + BFCl₂. B goes to a terminal F that isn't bonded to that Zr atom. The path starts after a move of one of the surface's F, whose barrier is unknown. It's on the prepared surface, which can rebuild to a lower form. Its own record lists a doubt.", "r²SCAN+rVV10": 0.0, "HSE06-D3(BJ)": 0.0, "rev-vdW-DF2": 0.21, "RPBE": 1.51, "ωB97M-V": -0.09}], "agreement": {"margin": 0.03, "all methods but RPBE": {"on_each_member's_sign": {"agree": 1, "disagree": 2}, "on_each_pair's_order": {"agree": 3, "disagree": 0}}, "all methods": {"on_each_member's_sign": {"agree": 1, "disagree": 2}, "on_each_pair's_order": {"agree": 2, "disagree": 1}}, "HSE06-D3(BJ) against r²SCAN+rVV10": {"on_each_member's_sign": {"agree": 2, "disagree": 0, "too_close_to_tell": 1}, "on_each_pair's_order": {"agree": 3, "disagree": 0}, "mean_difference": -0.0367, "mean_absolute_difference_as_percent_of_the_mean_size": 12.1, "mean_absolute_difference_in_changes_between_members_as_percent_of_their_mean_size": 9.9}, "rev-vdW-DF2 against r²SCAN+rVV10": {"on_each_member's_sign": {"agree": 1, "disagree": 1, "too_close_to_tell": 1}, "on_each_pair's_order": {"agree": 3, "disagree": 0}, "mean_difference": 0.18, "mean_absolute_difference_as_percent_of_the_mean_size": 59.3, "mean_absolute_difference_in_changes_between_members_as_percent_of_their_mean_size": 9.9}, "ωB97M-V against r²SCAN+rVV10": {"on_each_member's_sign": {"agree": 2, "disagree": 0, "too_close_to_tell": 1}, "on_each_pair's_order": {"agree": 3, "disagree": 0}, "mean_difference": -0.0667, "mean_absolute_difference_as_percent_of_the_mean_size": 22.0, "mean_absolute_difference_in_changes_between_members_as_percent_of_their_mean_size": 12.1}, "RPBE against r²SCAN+rVV10": {"on_each_member's_sign": {"agree": 1, "disagree": 1, "too_close_to_tell": 1}, "on_each_pair's_order": {"agree": 2, "disagree": 1}, "mean_difference": 1.42, "mean_absolute_difference_as_percent_of_the_mean_size": 468.1, "mean_absolute_difference_in_changes_between_members_as_percent_of_their_mean_size": 53.8}}}, {"quantity": "the adsorption energy, in eV", "methods_and_checks": ["A model of a step in thermal atomic layer etching. Materials and reagents are varied systematically, so this pair needn't be a known or workable etch. A star marks what is bound to the surface. Each gas is the one written molecule, though some would condense or form dimers, as those of Al and Ga do strongly. Plane-wave PAW DFT on slabs in the DFT code, with no zero-point terms. A learned potential proposed the structures, r²SCAN+rVV10 converged them, and any other method is a single point on those. This sort missed our check against the temperatures at which chlorosilanes begin to exchange Cl for F on fluoride powders, which tests only an order. Over 14 cases, the path's highest point over the free reagent in r²SCAN+rVV10 put 16 of 22 like pairs (73%) in the measured order, where the mark was 75% and chance gives 50%. No other reagent or sort of surface was tested. Si(CH₃)₄, which doesn't react, lay above SiCl₄ on 5 of the 5 fluorides that have both values, where the mark was 5 of 6. No single step's measured barrier was found. RPBE has no dispersion term, so can put a state that dispersion binds, as it does a large adsorbed molecule, far too high. The methods' agreement is therefore also counted without it. A search with twice the effort and another seed led DFT to a highest saddle or a product over 0.1 eV lower in 8 of 28 repeated cases (by up to 1.19 eV), and to another sort of outcome in 3. On bare oxides alone, it found a lower one in 4 of 7. "], "members": [{"member": "Br", "note": "F* + BBr₃ → Br* + BFBr₂. It's on the prepared surface, which can rebuild to a lower form. Its own record lists a doubt.", "r²SCAN+rVV10": -0.48, "HSE06-D3(BJ)": -0.63, "rev-vdW-DF2": -0.36, "RPBE": 0.38, "ωB97M-V": -0.53}, {"member": "CH₃", "note": "F* + B(CH₃)₃ → CH₃* + BF(CH₃)₂. It's on the prepared surface, which can rebuild to a lower form. Its own record lists a doubt.", "r²SCAN+rVV10": -0.4, "HSE06-D3(BJ)": -0.46, "rev-vdW-DF2": -0.32, "RPBE": 0.28, "ωB97M-V": -0.43}, {"member": "Cl", "note": "F* + BCl₃ → Cl* + BFCl₂. It's on the prepared surface, which can rebuild to a lower form. Its own record lists a doubt.", "r²SCAN+rVV10": -0.44, "HSE06-D3(BJ)": -0.52, "rev-vdW-DF2": -0.33, "RPBE": 0.35, "ωB97M-V": -0.48}], "agreement": {"margin": 0.03, "all methods but RPBE": {"on_each_member's_sign": {"agree": 3, "disagree": 0}, "on_each_pair's_order": {"agree": 1, "disagree": 0, "too_close_to_tell": 2}}, "all methods": {"on_each_member's_sign": {"agree": 0, "disagree": 3}, "on_each_pair's_order": {"agree": 0, "disagree": 2, "too_close_to_tell": 1}}, "HSE06-D3(BJ) against r²SCAN+rVV10": {"on_each_member's_sign": {"agree": 3, "disagree": 0}, "on_each_pair's_order": {"agree": 3, "disagree": 0}, "mean_difference": -0.0967, "mean_absolute_difference_as_percent_of_the_mean_size": 22.0, "mean_absolute_difference_in_changes_between_members_as_percent_of_their_mean_size": 112.5}, "rev-vdW-DF2 against r²SCAN+rVV10": {"on_each_member's_sign": {"agree": 3, "disagree": 0}, "on_each_pair's_order": {"agree": 1, "disagree": 0, "too_close_to_tell": 2}, "mean_difference": 0.103, "mean_absolute_difference_as_percent_of_the_mean_size": 23.5, "mean_absolute_difference_in_changes_between_members_as_percent_of_their_mean_size": 50.0}, "ωB97M-V against r²SCAN+rVV10": {"on_each_member's_sign": {"agree": 3, "disagree": 0}, "on_each_pair's_order": {"agree": 3, "disagree": 0}, "mean_difference": -0.04, "mean_absolute_difference_as_percent_of_the_mean_size": 9.1, "mean_absolute_difference_in_changes_between_members_as_percent_of_their_mean_size": 25.0}, "RPBE against r²SCAN+rVV10": {"on_each_member's_sign": {"agree": 0, "disagree": 3}, "on_each_pair's_order": {"agree": 0, "disagree": 2, "too_close_to_tell": 1}, "mean_difference": 0.777, "mean_absolute_difference_as_percent_of_the_mean_size": 176.5, "mean_absolute_difference_in_changes_between_members_as_percent_of_their_mean_size": 225.0}}}, {"quantity": "the reaction energy, in eV", "methods_and_checks": ["A model of a step in thermal atomic layer etching. Materials and reagents are varied systematically, so this pair needn't be a known or workable etch. A star marks what is bound to the surface. Each gas is the one written molecule, though some would condense or form dimers, as those of Al and Ga do strongly. Plane-wave PAW DFT on slabs in the DFT code, with no zero-point terms. A learned potential proposed the structures, r²SCAN+rVV10 converged them, and any other method is a single point on those. This sort missed our check against the temperatures at which chlorosilanes begin to exchange Cl for F on fluoride powders, which tests only an order. Over 14 cases, the path's highest point over the free reagent in r²SCAN+rVV10 put 16 of 22 like pairs (73%) in the measured order, where the mark was 75% and chance gives 50%. No other reagent or sort of surface was tested. Si(CH₃)₄, which doesn't react, lay above SiCl₄ on 5 of the 5 fluorides that have both values, where the mark was 5 of 6. No single step's measured barrier was found. RPBE has no dispersion term, so can put a state that dispersion binds, as it does a large adsorbed molecule, far too high. The methods' agreement is therefore also counted without it. A search with twice the effort and another seed led DFT to a highest saddle or a product over 0.1 eV lower in 8 of 28 repeated cases (by up to 1.19 eV), and to another sort of outcome in 3. On bare oxides alone, it found a lower one in 4 of 7. "], "members": [{"member": "Br", "note": "F* + BBr₃ → Br* + BFBr₂. It's on the prepared surface, which can rebuild to a lower form. Its own record lists a doubt.", "r²SCAN+rVV10": -0.27, "HSE06-D3(BJ)": -0.36, "rev-vdW-DF2": -0.22, "RPBE": -0.01, "ωB97M-V": -0.28}, {"member": "CH₃", "note": "F* + B(CH₃)₃ → CH₃* + BF(CH₃)₂. It's on the prepared surface, which can rebuild to a lower form. Its own record lists a doubt.", "r²SCAN+rVV10": 0.72, "HSE06-D3(BJ)": 0.63, "rev-vdW-DF2": 0.73, "RPBE": 0.86, "ωB97M-V": 0.68}, {"member": "Cl", "note": "F* + BCl₃ → Cl* + BFCl₂. It's on the prepared surface, which can rebuild to a lower form. Its own record lists a doubt.", "r²SCAN+rVV10": -0.2, "HSE06-D3(BJ)": -0.26, "rev-vdW-DF2": -0.15, "RPBE": 0.01, "ωB97M-V": -0.22}], "agreement": {"margin": 0.03, "all methods but RPBE": {"on_each_member's_sign": {"agree": 3, "disagree": 0}, "on_each_pair's_order": {"agree": 3, "disagree": 0}}, "all methods": {"on_each_member's_sign": {"agree": 1, "disagree": 0, "too_close_to_tell": 2}, "on_each_pair's_order": {"agree": 2, "disagree": 0, "too_close_to_tell": 1}}, "HSE06-D3(BJ) against r²SCAN+rVV10": {"on_each_member's_sign": {"agree": 3, "disagree": 0}, "on_each_pair's_order": {"agree": 3, "disagree": 0}, "mean_difference": -0.08, "mean_absolute_difference_as_percent_of_the_mean_size": 20.2, "mean_absolute_difference_in_changes_between_members_as_percent_of_their_mean_size": 3.0}, "rev-vdW-DF2 against r²SCAN+rVV10": {"on_each_member's_sign": {"agree": 3, "disagree": 0}, "on_each_pair's_order": {"agree": 3, "disagree": 0}, "mean_difference": 0.0367, "mean_absolute_difference_as_percent_of_the_mean_size": 9.2, "mean_absolute_difference_in_changes_between_members_as_percent_of_their_mean_size": 4.0}, "ωB97M-V against r²SCAN+rVV10": {"on_each_member's_sign": {"agree": 3, "disagree": 0}, "on_each_pair's_order": {"agree": 3, "disagree": 0}, "mean_difference": -0.0233, "mean_absolute_difference_as_percent_of_the_mean_size": 5.9, "mean_absolute_difference_in_changes_between_members_as_percent_of_their_mean_size": 3.0}, "RPBE against r²SCAN+rVV10": {"on_each_member's_sign": {"agree": 1, "disagree": 0, "too_close_to_tell": 2}, "on_each_pair's_order": {"agree": 2, "disagree": 0, "too_close_to_tell": 1}, "mean_difference": 0.203, "mean_absolute_difference_as_percent_of_the_mean_size": 51.3, "mean_absolute_difference_in_changes_between_members_as_percent_of_their_mean_size": 12.1}}}]}